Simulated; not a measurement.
{"formula": "Y2Cr4Ga3C3", "space_group": "C2/c", "property": "magnetic ground state among collinear orders", "method": {"name": "r²SCAN", "program": "dft", "known_error": "On metals of V to Ni other than oxides and halides in our tests, it told rightly whether a magnet has a net moment or is an antiferromagnet in 82 of 96, made strong magnets' net moments 14% too large on average, and gave moments to 13 of 22 that have no magnetic order. Its competing phases and elements may have used any of our builds. Put on one zero, their energies agreed within 0.13 meV per atom in nine of ten, but about one magnetic run in fifty ended in another state."}, "notes": ["The moments are spins alone, and a site's is that within a sphere whose radius is about 0.4 of its atom's shortest bond.", "A label such as Cr1 counts that element's sites, in the structure's order.", "Plain r²SCAN's moments in the antiferromagnetic metals that we tested were about right where the measured ones are large, but 1 to 2 μB too high where those are about 2 μB or less. Plain r²SCAN also gives moments, small or large, to many metals that have no magnetic order."], "caution": "Some of these results are doubtful; see the notes after them.", "structure": {"cell": {"a": 9.259, "b": 5.351, "c": 13.498, "beta": 103.08}, "sites": [["Y", "8f", 0.0401, 0.0792, 0.8818], ["Cr", "8f", 0.1078, 0.4052, 0.0739], ["Cr", "8f", 0.2314, 0.4226, 0.4263], ["Ga", "4e", 0, 0.4293, 0.25], ["Ga", "8f", 0.2457, 0.1629, 0.2509], ["C", "4c", 0.25, 0.25, 0], ["C", "8f", 0.0897, 0.2694, 0.4999]], "relaxed_in": "r²SCAN", "starting_structure": "a calculated one from the Open Quantum Materials Database"}, "values": {"magnetic_order": "antiferromagnetic", "kind_of_order_is_decided_in_this_method": true, "net_moment_μB_per_formula_unit": 0.0, "site_moments_μB": {"Cr1": [1.59, -1.59], "Cr2": [1.58, -1.58], "Ga1": [0.06, -0.06], "Ga2": [0.05, -0.05]}, "list_of_orders": [{"order": "the ground state's order (spins opposed in all of the Cr1–Cr1 pairs at 2.63 Å, all of the Cr2–Cr2 pairs at 2.63 Å and none of the Cr1–Cr2 pairs at 4.67 Å)", "energy_meV_per_magnetic_atom": -34}, {"order": "spins opposed in half of the Cr1–Cr1 pairs at 2.63 Å, half of the Cr2–Cr2 pairs at 2.63 Å and half of the Cr1–Cr2 pairs at 4.67 Å", "energy_meV_per_magnetic_atom": -16.7}, {"order": "spins opposed in all of the Cr1–Cr1 pairs at 2.63 Å, all of the Cr2–Cr2 pairs at 2.63 Å and all of the Cr1–Cr2 pairs at 4.67 Å", "energy_meV_per_magnetic_atom": -14.5}, {"order": "parallel spins", "energy_meV_per_magnetic_atom": 0}]}, "ground_state": {"method": "r²SCAN", "program": "dft", "energy_above_hull_meV_per_atom": 0}, "notes_on_the_results": {"notes": ["By their coarse meshes of k-points, the list's energies can be several meV off.", "Spins are opposed in all of the Cr1–Cr2 pairs at 2.68 Å and in all of the Cr2–Cr2 pairs at 2.68 Å. The spins form (001) layers 1.9 to 4.6 Å apart, two up and two down.", "This is the lowest state found from 59 collinear starts. The list's distances and energies, per Cr, are from rougher runs with fewer k-points, on the structure relaxed from parallel spins. With the two compared states relaxed and with the full k-points, this state lies 43 meV per Cr below parallel spins. The list leaves out further states, from −8.0 up."]}}